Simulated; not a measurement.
{"formula": "TlBaTeBr", "space_group": "R-3m", "property": "band gap", "method": {"name": "HSE06, without phonons or spin–orbit coupling, but for the values that name the coupling", "program": "dft", "known_error": "In our tests on ten halides of Tl or Pb, HSE06 without spin–orbit coupling missed the measured gap by 0.3 eV on average, either way."}, "notes": ["The change that spin–orbit coupling makes to the gap is from HSE06 made self-consistent with it.", "In our tests on five halides of Tl or Pb, HSE06's gap with the coupling was 0.4 to 1.0 eV narrower than the measured one.", "Coordinates of k are in the reciprocal axes of the conventional cell."], "structure": {"cell": {"a": 5.032, "c": 43.549}, "sites": [["Tl", "6c", 0, 0, 0.1944], ["Ba", "6c", 0, 0, 0.3893], ["Te", "6c", 0, 0, 0.1017], ["Br", "6c", 0, 0, 0.3081]], "relaxed_in": "r²SCAN+rVV10", "starting_structure": "a calculated one from the Alexandria database"}, "values": {"band_gap_eV": 2.35, "gap_type": "indirect", "valence_top_at": "zone-boundary point k = (0, 0, 1.5)", "conduction_bottom_at": "Γ", "least_direct_gap_eV": 2.38, "least_direct_gap_at": "zone-boundary point k = (0, 0, 1.5)", "band_gap_with_spin_orbit_eV": 1.98, "least_direct_gap_with_spin_orbit_eV": 2.01}, "ground_state": {"method": "r²SCAN+rVV10", "program": "dft", "energy_above_hull_meV_per_atom": 70, "band_gap_eV": 1.99, "band_gap_with_spin_orbit_eV": 1.71, "magnetic_order": "none"}, "notes_on_the_results": {"notes": ["At their nearest, the two edges' k-points lie 0.22 Å⁻¹ apart."]}, "run_times": {"this_property": ["HSE06 single point with band energies, 2 runs (8 atoms): 10 s (16 k-points, bands at 2 k-points) and 44 s (49 k-points, bands at 5 k-points) on 16 vCPUs.", "HSE06+SOC single point with band energies (8 atoms, 16 k-points, bands at 2 k-points): 1.8 min on 16 vCPUs (Intel Xeon).", "Together these used 42 vCPU-minutes."]}}